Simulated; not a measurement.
{"formula": "MnTe5", "space_group": "Cmmm", "property": "one free layer's structure and bands, and the energy to peel it off the crystal", "method": {"name": "r²SCAN+rVV10", "program": "dft", "known_error": "Layers with moments or a Hubbard U are all but untested against measurement, and in our tests of r²SCAN+rVV10 on others its exfoliation energies lay within the wide scatter of measurements for three crystals and 35% under the one measurement for a fourth, and of gapless layers only graphene has been compared, whose work function it put 0.3 eV too low."}, "notes": ["The layer's values leave out spin–orbit coupling.", "The free layer keeps the order of spins that it has within the crystal, and no other was tried.", "r²SCAN can give a metal moments that the real one lacks, so the layer's may be false, and so may the bands that it has with them.", "The shortest contact between the crystal's layers is Te–Te.", "The layer was relaxed with about 14 Å of vacuum between its images, keeping its symmetry, and wasn't tested for distortions or unstable vibrations. Its cell is converged to about 0.3% by its stress, with any steps made between relaxations in fixed cells.", "The space group and the ground state are the bulk crystal's, as are the sizes of the errors in the later notes, though their warnings about the method hold for the layer too.", "The remaining notes are on the crystal's structure and ground state.", "r²SCAN+rVV10 can give a metal moments that are too large, or that the real one lacks, and can choose the wrong order."], "caution": "Some of these results are doubtful; see the notes after them.", "structure": {"free_layer": {"layer_group_in_its_standard_setting": "pmmm", "cell": {"a": 4.057, "b": 12.324, "gamma": 90.0}, "columns": ["element", "x", "y", "height_Å", "moment_within_its_sphere_μB"], "atoms": [["Mn", 0.0, 0.0, 0.0, -4.09], ["Mn", 0.0, 0.5, 0.0, 4.09], ["Te", 0.5, 0.25, -2.185, 0.0], ["Te", 0.5, 0.75, -2.185, 0.0], ["Te", 0.5, 0.0, -1.888, 0.14], ["Te", 0.5, 0.5, -1.888, -0.14], ["Te", 0.0, 0.25, 0.0, 0.0], ["Te", 0.0, 0.75, 0.0, 0.0], ["Te", 0.5, 0.0, 1.888, 0.14], ["Te", 0.5, 0.5, 1.888, -0.14], ["Te", 0.5, 0.25, 2.185, 0.0], ["Te", 0.5, 0.75, 2.185, 0.0]], "relaxed_in": "r²SCAN+rVV10"}, "bulk_crystal": {"cell": {"a": 4.103, "b": 14.652, "c": 6.112}, "sites": [["Mn", "2a", 0, 0, 0], ["Te", "2d", 0, 0, 0.5], ["Te", "4i", 0, 0.3683, 0], ["Te", "4j", 0, 0.3501, 0.5]], "relaxed_in": "r²SCAN+rVV10", "starting_structure": "a calculated one from the Alexandria database"}}, "values": {"exfoliation_energy_meV_per_Å2": 23.4, "exfoliation_energy_meV_per_atom": 98, "exfoliation_energy_from_a_better_stacking_meV_per_Å2": 24.1, "layer_band_gap_eV": 0.0, "layer_states_at_fermi_level_per_eV_per_atom": 0.37, "layer_work_function_eV": 4.65, "layer_magnetic_order": "antiferromagnetic", "layer_thickness_between_outermost_nuclei_Å": 4.37, "layer_strain_when_freed_percent": {"least": -1.1, "greatest": 0.8}, "layer_spacing_in_the_crystal_Å": 7.33, "shortest_contact_between_layers_Å": 3.58}, "ground_state": {"method": "r²SCAN+rVV10", "program": "dft", "energy_above_hull_meV_per_atom": 56, "magnetic_order": "antiferromagnetic"}, "notes_on_the_results": {"notes": ["By an estimate from runs of rigid layers, the crystal would gain 0.7 meV/Å² by sliding its layers to another stacking.", "The cell given is the layer's magnetic one, with 2 times the area of its chemical cell."]}, "run_times": {"this_property": ["r²SCAN+rVV10 single point, 27 runs (12 atoms, spin-polarised): from 18 s (70 k-points, cell with vacuum) to 1.9 min (630 k-points) on 16 vCPUs (AMD EPYC), summing to 32 min.", "r²SCAN+rVV10 relaxation in a fixed cell, 4 runs (12 atoms, 70 k-points, spin-polarised, cell with vacuum): from 23 s (4 steps) to 34 s (6 steps) on 16 vCPUs (AMD EPYC), summing to 1.9 min.", "r²SCAN+rVV10 single point with band energies (12 atoms, 70 k-points, bands at 84 k-points, spin-polarised, cell with vacuum): 63 s on 16 vCPUs (AMD EPYC).", "Together these used 9.4 vCPU-hours."]}}